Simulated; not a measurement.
{"formula": "Cd4Al6O12Te", "space_group": "I-43m", "property": "infrared spectrum", "method": {"name": "r²SCAN, from the harmonic vibrations at Γ and the Born charges", "program": "dft", "known_error": "In our tests of r²SCAN on 200 measured infrared and Raman lines of 41 crystals, half of the frequencies were within 1.6% and nine in ten within 7%, soft ones worst, but no intensity was compared with a measurement."}, "notes": ["By symmetry, the optical modes are 3A1 + 5E, seen in Raman spectra alone; 10T2, seen in both Raman and infrared spectra; and 2A2 + 7T1, seen in neither.", "Only a few kinds of bond are examined in naming a mode's motion, so it may also stretch others.", "The lines are at their harmonic, transverse frequencies. Stability away from Γ wasn't calculated. Intensities are areas, averaged over directions and for a mole of the formula as it's written. A relative one has the largest as 100, and is null where symmetry forbids the line. Only the main shares of the kinetic energy are given.", "The values leave out spin–orbit coupling.", "The remaining notes are on the crystal's structure and ground state.", "The gap in r²SCAN is typically 20 to 30% too narrow, by our tests.", "With spin–orbit coupling a gap in r²SCAN is usually too narrow, so it needn't be nearer the real one than the gap without."], "structure": {"cell": {"a": 8.977}, "sites": [["Cd", "8c", 0.1799, 0.1799, 0.1799], ["Al", "12d", 0.25, 0.5, 0], ["O", "24g", 0.1436, 0.1436, 0.4207], ["Te", "2a", 0, 0, 0]], "relaxed_in": "r²SCAN", "starting_structure": "a calculated one from the Materials Project"}, "values": {"infrared_active_lines": 10, "strongest_line_cm-1": 824, "its_intensity_km_per_mol": 5841, "total_intensity_km_per_mol": 13799, "highest_polar_longitudinal_frequency_cm-1": 889, "lines": [{"frequency_cm-1": 71, "symmetry": "T2", "relative_intensity": 0, "raman_active": true, "kinetic_energy": "Cd 63%, Te 29%"}, {"frequency_cm-1": 81, "symmetry": "T1", "relative_intensity": null, "raman_active": false, "kinetic_energy": "Cd 78%"}, {"frequency_cm-1": 115, "symmetry": "T2", "relative_intensity": 8, "raman_active": true, "kinetic_energy": "O 58%, Cd 23%, Al 19%"}, {"frequency_cm-1": 116, "symmetry": "E", "relative_intensity": null, "raman_active": true, "kinetic_energy": "Cd 98%"}, {"frequency_cm-1": 123, "symmetry": "A1", "relative_intensity": null, "raman_active": true, "kinetic_energy": "Cd 96%"}, {"frequency_cm-1": 149, "symmetry": "T2", "relative_intensity": 1, "raman_active": true, "kinetic_energy": "Te 57%, Cd 39%"}, {"frequency_cm-1": 169, "symmetry": "T1", "relative_intensity": null, "raman_active": false, "kinetic_energy": "O 74%, Al 17%"}, {"frequency_cm-1": 175, "symmetry": "A2", "relative_intensity": null, "raman_active": false, "kinetic_energy": "Al 72%, O 28%"}, {"frequency_cm-1": 198, "symmetry": "T2", "relative_intensity": 6, "raman_active": true, "kinetic_energy": "O 73%, Cd 17%"}, {"frequency_cm-1": 250, "symmetry": "A1", "relative_intensity": null, "raman_active": true, "kinetic_energy": "O 97%"}, {"frequency_cm-1": 262, "symmetry": "E", "relative_intensity": null, "raman_active": true, "kinetic_energy": "O 86%"}, {"frequency_cm-1": 267, "symmetry": "T1", "relative_intensity": null, "raman_active": false, "kinetic_energy": "O 48%, Al 45%"}, {"frequency_cm-1": 299, "symmetry": "T2", "relative_intensity": 4, "raman_active": true, "kinetic_energy": "O 78%, Al 18%"}, {"frequency_cm-1": 376, "symmetry": "T1", "relative_intensity": null, "raman_active": false, "kinetic_energy": "Al 54%, O 41%"}, {"frequency_cm-1": 414, "symmetry": "T2", "relative_intensity": 37, "raman_active": true, "kinetic_energy": "O 55%, Al 44%"}, {"frequency_cm-1": 426, "symmetry": "T2", "relative_intensity": 0, "raman_active": true, "kinetic_energy": "O 56%, Al 41%"}, {"frequency_cm-1": 470, "symmetry": "E", "relative_intensity": null, "raman_active": true, "kinetic_energy": "O 58%, Al 40%"}, {"frequency_cm-1": 547, "symmetry": "A1", "relative_intensity": null, "raman_active": true, "kinetic_energy": "O 99%"}, {"frequency_cm-1": 557, "symmetry": "T1", "relative_intensity": null, "raman_active": false, "kinetic_energy": "O 71%, Al 29%"}, {"frequency_cm-1": 577, "symmetry": "E", "relative_intensity": null, "raman_active": true, "kinetic_energy": "O 69%, Al 31%"}, {"frequency_cm-1": 658, "symmetry": "T2", "relative_intensity": 46, "raman_active": true, "kinetic_energy": "Al 64%, O 36%", "motion": "stretches Al–O"}, {"frequency_cm-1": 695, "symmetry": "T2", "relative_intensity": 34, "raman_active": true, "kinetic_energy": "Al 56%, O 44%", "motion": "stretches Al–O"}, {"frequency_cm-1": 800, "symmetry": "A2", "relative_intensity": null, "raman_active": false, "kinetic_energy": "O 72%, Al 28%", "motion": "stretches Al–O"}, {"frequency_cm-1": 824, "symmetry": "T2", "relative_intensity": 100, "raman_active": true, "kinetic_energy": "O 73%, Al 27%", "motion": "stretches Al–O"}, {"frequency_cm-1": 838, "symmetry": "T1", "relative_intensity": null, "raman_active": false, "kinetic_energy": "O 73%, Al 27%", "motion": "stretches Al–O"}, {"frequency_cm-1": 855, "symmetry": "E", "relative_intensity": null, "raman_active": true, "kinetic_energy": "O 85%", "motion": "stretches Al–O"}, {"frequency_cm-1": 874, "symmetry": "T1", "relative_intensity": null, "raman_active": false, "kinetic_energy": "O 79%, Al 21%", "motion": "stretches Al–O"}]}, "ground_state": {"method": "r²SCAN", "program": "dft", "energy_above_hull_meV_per_atom": 0, "magnetic_order": "none"}, "notes_on_the_results": {"notes": ["The Born charges, as means over directions and each element's atoms, are 2.22 for Cd, 2.61 for Al, −1.95 for O and −1.15 for Te. A line's dipole needn't follow from the mean Born charges, since their principal values run from −2.26 to −1.33 for O. A flat surface's strongest phonon polariton, at which the permittivity is −1, lies at 872 cm⁻¹."]}, "run_times": {"this_property": ["r²SCAN DFPT Γ-point phonons, permittivity and Born charges with their ground state (23 atoms, 3×3×3 k-mesh, further k-points of its own for the field's response): 52 s on 16 vCPUs (AMD EPYC)."]}}